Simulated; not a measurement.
{"formula": "Mg2Pd8As", "space_group": "Immm", "property": "orbital make-up of the electronic states", "method": {"name": "r²SCAN, with Löwdin's projections of the states", "program": "our DFT code", "known_error": "In our tests on 61 crystals, our DFT code and VASP agreed within 0.05 eV on a centre and 1 point on a share nine times in ten, but another choice of orbitals often changes a share by 10 to 60% of itself, and typically moves a centre by 0.1 eV, or by 0.3 for an early metal's d and 0.7 for a metal's p."}, "notes": ["Our DFT code projects the states on free atoms' orbitals, made orthogonal by Löwdin's method, and our own script averages over energy, so counts and shares are approximate.", "A shell's centre is the mean energy of the middle 80% of its filled states, over all its element's atoms, and its marks are the means around their 10% and 90% points. Its count includes its share of the bonds, so a formally empty shell has one too.", "Energies are from the Fermi level, and states are counted down to −12 eV, or −17 for As 4s and As 4p. A shell may have gaps between its marks, so its centre is a mean and needn't be a level. Weight in a distant band can pull a mark far out, and the centre too.", "Densities of states are of both spins, and are converged to about 5%, except beside narrow peaks and in dips. Those at the Fermi level are averaged over about 0.1 eV, so beside a steep edge they take in its tail.", "The rest of the states lies in shells that aren't named, such as most elements' outer s, or in no orbital, as between the atoms. Most metals' empty p shells aren't projected on, so their neighbours' counts and shares take in part of that weight."], "structure": {"cell": {"a": 4.473, "b": 5.684, "c": 13.522}, "sites": [["Mg", "4i", 0, 0, 0.189], ["Pd", "4g", 0, 0.2454, 0], ["Pd", "4j", 0.5, 0, 0.3165], ["Pd", "8l", 0, 0.2612, 0.3619], ["As", "2c", 0.5, 0.5, 0]], "relaxed_in": "r²SCAN", "starting_structure": "a calculated one from the Alexandria database"}, "values": {"filled_shells": {"Pd 4d": {"electrons_per_atom": 9.4, "centre_eV": -2.66, "lower_mark_eV": -4.5, "upper_mark_eV": -1.0}, "As 4s": {"electrons_per_atom": 1.6, "centre_eV": -12.1, "lower_mark_eV": -12.7, "upper_mark_eV": -4.6}, "As 4p": {"electrons_per_atom": 3.3, "centre_eV": -4.88, "lower_mark_eV": -6.3, "upper_mark_eV": -0.9}}, "states_at_the_fermi_level_per_eV_per_atom": 0.32, "mean_states_per_eV_per_atom_in_ranges_from_the_fermi_level": {"−1.5 to 0 eV": 1.13, "−0.3 to 0 eV": 0.36, "0 to 0.3 eV": 0.3, "0 to 1.5 eV": 0.3}, "shares_at_the_fermi_level_percent": {"Pd 4d": 54, "As 4p": 14, "As 4s": 2, "the rest": 31}, "states_at_the_fermi_level_per_eV_per_atom_of_its_element": {"Pd 4d": 0.23, "As 4s": 0.058, "As 4p": 0.48}}, "ground_state": {"method": "r²SCAN", "program": "our DFT code", "energy_above_hull_meV_per_atom": 57, "magnetic_order": "none"}, "notes_on_the_results": {"notes": ["Within 1.5 eV of the Fermi level the density of states, per eV and atom and averaged over about 0.1 eV, is highest (2.03) at −1.25 eV. Within 1.5 eV of the Fermi level it is lowest (0.21) at +1.35 eV."]}, "run_times": {"this_property": ["Our DFT code, r²SCAN single point with density of states (11 atoms, 9×9×9 k-mesh, 16×16×16 k-mesh for the density of states): 76 s on 16 vCPUs (Intel Xeon)."]}}